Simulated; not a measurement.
{"material": "amorphous Ge₃₇In₅Te₅₈", "family": "infrared chalcogenide glasses", "design": {"base": "Te", "second": "Ge", "second_percent": 37, "third": "In", "third_percent": 5, "fourth": null, "fourth_percent": 0}, "nominal_atomic_percent": {"Ge": 37.0, "In": 5.0, "Te": 58.0}, "method": "One cell of this glass, which learned potentials quenched from the melt and DFT then relaxed. One cell's values scatter about the glass's. The melts were cooled under a load, which was chosen to bring six trial glasses near their measured densities. So fast a quench leaves more disorder than a real glass has, and the composition may really crystallise or unmix. The cells were relaxed in r²SCAN+rVV10 at one k-point, without spin, first by VASP and then more tightly by our DFT code, which moved this cell's atoms by up to 0.39 Å. The density, the neighbours, the spectrum and HSE06's levels are our DFT code's, of the cells as it left them. The moduli, the formation energy and any dielectric constant are VASP's, of the cells as VASP had left them. A cell counts as relaxed if no force is over 0.15 eV/Å. A learned potential proposes how the ions follow a strain or a field, and directions in which it slides are pinned. That can leave one cell's modulus a fifth too high. The moduli are Voigt's averages, an upper bound. Neighbours are counted within 0.4 Å of the sum of their covalent radii but not across four-membered rings, and their means are over the atoms. The mean bond length averages each kind of bond's median. The formation energy is from the elements' crystals and molecules, whose runs had their own cutoff and k-meshes, with no correction. The electrons' responses are plain r²SCAN's. The spectrum is our DFT code's, of independent electrons on a 2×2×2 mesh, with the empty bands raised by HSE06's shift. Tauc's line is fitted where α is 100,000 to 400,000 per cm. The index is at 1550 nm, from that spectrum alone. The index leaves out the defects' absorption, below the Tauc gap or under 0.25 eV in r²SCAN. A nearly gapless cell's index can be a fifth from the others'. In plain r²SCAN this cell's gap is 0.26 eV at Γ, but 0.15 eV on the spectrum's mesh, so a gap at Γ overstates its band gap.", "check_against_measurements": {"summary": "Against measurements on chalcogenide films and glasses, this method's mean error, and its root-mean-square error in a change, were: density 3% low and 4% (32 cases, and 1 with no value); Young's modulus 14% low and 20% (32 cases); index 7% high and 11% (18 cases); dielectric constant κ 4% high and 24% (8 cases, and 2 with no value); Tauc gap 22% low and 29% (27 cases). Over amorphous materials of all sorts, they were 1% high and 2% for 50 bond lengths, and 1% high and 13% for 53 coordination numbers. Between like materials the Tauc gap did no better than predicting no change. There were too few cases to judge dielectric constant κ. No formation energy or thermal conductivity was compared. The check didn't have our DFT code's relaxation, spectra and levels, so the errors with those are untested.", "properties": {"density": {"bar": "met", "least_change_taken_as_resolved": "10%"}, "Young's modulus": {"bar": "missed, with an error in a change of 20%, against a bar of 13% and 44% for predicting no change", "least_change_taken_as_resolved": "22%"}, "refractive index": {"bar": "missed, with an error in a change of 11%, against a bar of 3.5% and 22% for predicting no change", "least_change_taken_as_resolved": "13%"}, "mean bond length": {"bar": "missed, with an error in a change of 2.7% among films, against a bar of 2% and 22% for predicting no change", "least_change_taken_as_resolved": "4%"}, "mean coordination number": {"bar": "missed, with an error in a change of 13% (15% among films), against a bar of 10% and 69% for predicting no change", "least_change_taken_as_resolved": "17%"}}, "failed": {"Tauc gap, between like materials": "an error in a change of 29%, against a bar of 9% and 24% for predicting no change"}}, "atoms_in_the_cell": {"Ge": 37, "In": 4, "Te": 58}, "density_g_per_cm3": 5.65, "youngs_modulus_gpa": null, "mean_coordination": 2.909, "mean_bond_length_angstrom": 2.731, "formation_energy_ev_per_atom": 0.02, "refractive_index": 4.777, "bulk_modulus_gpa": null, "shear_modulus_gpa": null, "hse06_gap_between_levels_at_gamma_ev": 0.439, "failures": ["It gave no response to a field. As VASP had left it, its gap in r²SCAN is under 0.25 eV, which is too narrow for a finite field."], "structure_from_the_learned_potential": {"cubic_cell_side_angstrom": 14.557, "positions_angstrom": {"Ge": [[9.331, 9.24, 14.219], [14.164, 7.337, 4.346], [0.322, 4.365, 2.396], [11.358, 0.161, 9.669], [5.197, 8.416, 5.479], [5.372, 9.889, 7.529], [14.108, 12.589, 7.989], [1.184, 7.277, 1.031], [5.914, 13.356, 9.142], [7.868, 5.322, 0.114], [9.37, 13.535, 1.739], [2.603, 8.479, 13.94], [11.404, 9.927, 6.045], [12.206, 6.546, 7.539], [7.304, 6.245, 3.496], [6.564, 1.852, 0.614], [13.446, 10.712, 13.802], [10.79, 2.897, 1.205], [11.932, 6.896, 0.666], [9.085, 0.918, 8.947], [3.987, 10.549, 11.116], [2.435, 3.5, 5.551], [2.161, 12.389, 8.35], [13.679, 14.45, 1.729], [12.787, 2.81, 4.751], [9.305, 10.524, 7.281], [5.235, 12.923, 1.537], [14.109, 3.116, 8.533], [7.718, 8.982, 10.347], [13.705, 10.249, 7.026], [9.978, 3.093, 7.953], [6.23, 10.523, 1.484], [6.731, 2.279, 6.432], [7.296, 5.9, 7.366], [11.738, 0.254, 13.053], [13.801, 2.891, 11.111], [11.917, 13.235, 5.018]], "In": [[3.533, 3.574, 9.111], [4.207, 4.25, 13.48], [1.534, 6.669, 10.791], [3.094, 0.907, 13.879]], "Te": [[4.741, 2.191, 4.749], [5.505, 14.044, 13.681], [11.617, 8.827, 13.007], [10.398, 4.871, 13.86], [2.863, 9.83, 8.433], [0.993, 9.219, 11.999], [8.26, 11.639, 14.374], [7.405, 11.554, 4.279], [10.146, 9.158, 9.458], [2.576, 2.761, 11.693], [4.634, 11.748, 4.944], [10.447, 5.403, 9.118], [14.094, 5.002, 6.598], [9.749, 8.031, 1.928], [6.384, 3.597, 8.729], [7.648, 7.864, 12.738], [10.262, 12.806, 11.354], [5.781, 7.109, 1.481], [10.924, 12.786, 7.46], [13.608, 5.552, 11.362], [1.019, 9.383, 5.458], [12.899, 11.754, 11.216], [6.856, 3.579, 12.858], [3.644, 13.768, 6.625], [13.226, 2.016, 0.075], [14.162, 14.183, 11.599], [1.769, 1.794, 7.675], [7.897, 14.526, 6.791], [2.1, 6.152, 3.276], [14.466, 13.456, 5.452], [1.259, 13.495, 0.024], [0.769, 2.12, 3.737], [3.346, 13.175, 10.628], [7.898, 3.766, 2.347], [5.805, 7.607, 9.139], [7.77, 8.755, 5.018], [4.109, 10.582, 14.089], [11.229, 11.078, 3.699], [6.642, 11.298, 10.922], [3.949, 6.81, 12.437], [11.265, 7.42, 5.274], [11.12, 0.761, 3.627], [6.886, 14.461, 2.936], [5.314, 5.782, 5.417], [2.779, 13.286, 2.427], [9.252, 0.907, 14.402], [12.357, 4.928, 2.933], [3.755, 2.838, 1.271], [8.848, 3.689, 5.641], [11.118, 2.417, 11.269], [7.333, 0.498, 10.817], [11.987, 12.707, 0.455], [0.306, 5.083, 14.404], [12.226, 1.684, 7.321], [2.725, 6.12, 8.343], [4.152, 8.948, 3.112], [13.447, 8.403, 8.927], [13.92, 8.873, 1.965]]}}, "structure_relaxed_by_dft": {"cubic_cell_side_angstrom": 14.581, "positions_angstrom": {"Ge": [[9.386, 9.201, 14.088], [14.056, 6.903, 4.299], [0.608, 4.026, 1.961], [11.197, 0.189, 9.727], [5.216, 8.507, 5.521], [5.233, 10.054, 7.511], [13.839, 12.519, 7.884], [1.234, 7.456, 1.353], [5.715, 13.159, 8.987], [8.254, 5.758, 0.277], [9.711, 13.642, 1.756], [2.607, 8.56, 14.028], [11.287, 9.738, 5.916], [12.129, 6.41, 7.522], [6.696, 6.28, 3.563], [6.897, 1.826, 0.503], [13.678, 10.616, 13.742], [10.996, 2.894, 1.203], [12.107, 6.934, 0.677], [8.845, 0.87, 9.068], [4.315, 10.43, 11.257], [2.419, 3.385, 5.775], [1.944, 12.437, 8.241], [13.801, 14.493, 1.821], [13.062, 3.079, 4.94], [9.218, 10.424, 7.138], [5.476, 12.991, 1.44], [14.084, 2.945, 8.549], [7.722, 9.143, 10.384], [13.576, 10.165, 6.903], [9.855, 3.031, 8.041], [6.517, 10.605, 1.44], [6.683, 2.323, 6.541], [7.344, 6.062, 7.265], [12.042, 0.164, 13.011], [13.779, 2.808, 11.128], [11.701, 13.136, 4.919]], "In": [[3.514, 3.504, 9.265], [4.347, 4.323, 13.699], [1.533, 6.535, 10.956], [3.09, 0.972, 13.975]], "Te": [[4.762, 2.313, 4.77], [5.601, 14.265, 13.7], [11.762, 8.752, 13.012], [10.695, 4.925, 13.953], [2.516, 9.817, 7.929], [1.092, 9.227, 11.936], [8.458, 11.611, 14.404], [7.517, 11.899, 4.207], [10.086, 9.267, 9.394], [2.605, 2.916, 11.9], [4.689, 11.918, 4.877], [10.375, 5.357, 9.161], [14.247, 4.973, 6.712], [9.524, 7.987, 1.766], [6.308, 3.796, 8.735], [7.716, 7.753, 12.619], [10.679, 12.649, 11.445], [5.293, 7.213, 1.59], [10.662, 12.73, 7.36], [13.538, 5.44, 11.168], [1.115, 9.485, 5.379], [13.312, 11.726, 11.16], [7.008, 3.676, 13.091], [3.522, 13.852, 6.581], [13.387, 2.021, 0.137], [14.319, 14.398, 11.415], [1.812, 1.587, 7.966], [7.93, 14.56, 6.806], [1.997, 5.905, 3.442], [14.256, 13.326, 5.352], [1.347, 13.514, 0.121], [0.846, 2.038, 4.027], [3.326, 12.918, 10.529], [7.912, 4.233, 2.519], [5.836, 7.833, 9.099], [7.767, 8.332, 4.938], [4.2, 10.651, 14.008], [10.97, 10.968, 3.588], [6.838, 11.512, 11.023], [3.949, 6.828, 12.528], [11.104, 7.206, 5.263], [11.032, 0.74, 3.66], [7.106, 14.481, 3.019], [5.058, 5.855, 5.67], [3.011, 13.156, 2.444], [9.402, 0.93, 14.374], [12.598, 4.889, 2.933], [3.484, 2.932, 1.361], [8.821, 3.715, 5.703], [11.154, 2.361, 11.36], [6.692, 0.683, 10.499], [12.181, 12.733, 0.436], [0.073, 5.833, 14.253], [12.083, 1.562, 7.326], [2.68, 6.043, 8.463], [4.073, 9.17, 3.207], [13.49, 8.286, 8.75], [14.089, 9.09, 2.483]]}}, "structure_as_vasp_had_left_it": {"cubic_cell_side_angstrom": 14.595, "positions_angstrom": {"Ge": [[9.437, 9.233, 14.117], [13.985, 6.999, 4.234], [0.466, 4.038, 2.088], [11.321, 0.021, 9.692], [5.271, 8.546, 5.482], [5.303, 10.109, 7.466], [13.843, 12.558, 7.943], [1.21, 7.386, 1.245], [5.74, 13.163, 9.019], [8.233, 5.679, 0.177], [9.626, 13.604, 1.796], [2.645, 8.501, 14.033], [11.338, 9.737, 5.91], [12.195, 6.434, 7.604], [6.731, 6.289, 3.52], [6.861, 1.799, 0.478], [13.64, 10.608, 13.864], [10.9, 2.873, 1.199], [12.144, 6.846, 0.559], [8.935, 0.828, 9.094], [4.309, 10.428, 11.326], [2.349, 3.451, 5.747], [1.944, 12.481, 8.29], [13.653, 14.495, 2.003], [12.817, 3.225, 4.984], [9.198, 10.44, 7.023], [5.416, 13.037, 1.444], [14.125, 3.062, 8.571], [7.728, 9.166, 10.384], [13.6, 10.174, 6.992], [9.929, 3.012, 8.065], [6.477, 10.652, 1.579], [6.724, 2.357, 6.54], [7.386, 6.092, 7.284], [12.086, 0.102, 13.015], [13.846, 2.798, 11.153], [11.799, 13.093, 4.904]], "In": [[3.58, 3.547, 9.244], [4.306, 4.311, 13.71], [1.548, 6.569, 10.902], [3.096, 0.943, 13.959]], "Te": [[4.754, 2.372, 4.793], [5.625, 14.247, 13.675], [11.712, 8.898, 12.883], [10.665, 4.826, 13.88], [2.575, 9.857, 7.945], [1.004, 9.185, 12.057], [8.41, 11.613, 14.49], [7.501, 12.003, 4.18], [10.056, 9.354, 9.313], [2.628, 2.892, 11.852], [4.688, 11.983, 4.901], [10.509, 5.301, 9.252], [14.257, 5.057, 6.627], [9.777, 7.925, 1.716], [6.395, 3.843, 8.748], [7.761, 7.785, 12.636], [10.641, 12.6, 11.535], [5.319, 7.252, 1.562], [10.673, 12.736, 7.301], [13.585, 5.464, 11.385], [1.141, 9.475, 5.506], [13.3, 11.726, 11.231], [6.991, 3.665, 13.075], [3.538, 13.89, 6.638], [13.319, 1.96, 0.246], [14.389, 14.332, 11.516], [1.803, 1.685, 7.926], [7.976, 0.011, 6.801], [1.938, 5.937, 3.433], [14.347, 13.319, 5.394], [1.309, 13.544, 0.112], [0.603, 2.08, 4.126], [3.357, 12.936, 10.57], [7.977, 4.237, 2.515], [5.839, 7.862, 9.096], [7.793, 8.418, 4.773], [4.179, 10.628, 14.081], [11.165, 10.913, 3.54], [6.818, 11.515, 11.09], [3.99, 6.819, 12.486], [11.086, 7.183, 5.375], [11.116, 0.69, 3.649], [7.032, 14.589, 3.014], [5.116, 5.889, 5.659], [2.947, 13.284, 2.434], [9.387, 0.881, 14.404], [12.537, 5.086, 2.789], [3.505, 2.882, 1.358], [8.887, 3.748, 5.722], [11.224, 2.237, 11.375], [6.706, 0.722, 10.469], [12.125, 12.753, 0.49], [0.242, 5.486, 14.255], [12.19, 1.624, 7.327], [2.677, 6.064, 8.402], [4.006, 9.14, 3.211], [13.508, 8.321, 8.87], [14.055, 9.075, 2.223]]}}, "notes_on_the_results": {"why_null": "Values of youngs_modulus_gpa, bulk_modulus_gpa and shear_modulus_gpa that aren't known to be sound are left out."}, "run_times": ["melt and quench on a learned NEP in LAMMPS, and an anneal on PET-MAD-S 1.6, 6 runs (99 to 101 atoms): 1,002 to 1,349 s each on 4 vCPUs (AMD EPYC, Intel Xeon).", "r²SCAN+rVV10 relaxation in our DFT code, 6 runs (99 to 101 atoms): 145 to 340 s each on 8 vCPUs (AMD EPYC, Intel Xeon).", "r²SCAN optical spectrum and HSE06 levels in our DFT code, 6 runs (99 to 101 atoms): 116 to 497 s each on 16 vCPUs (AMD EPYC, Intel Xeon)."]}